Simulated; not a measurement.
{"formula": "Pt3Sb", "space_group": "I4/mmm", "property": "Seebeck coefficient against doping and temperature", "of": {"carriers": "electrons"}, "method": {"name": "Boltzmann equation at a constant relaxation time, on HSE06's bands with spin–orbit coupling, as our own script fitted them to its levels and r²SCAN's", "program": "The DFT code and BoltzTraP2 26.3.1", "known_error": "In our tests on five undoped semimetals at 300 K, it had the wrong sign in two, and missed the measured coefficients by 8 to 79 μV/K, while it gave another, Fe₂VAl, a false gap of about 1 eV. In later tests with the DFT code on ScAs and WSi₂, whose bands overlap by over 1 eV, it had the right signs, and missed their small coefficients by up to 7 μV/K. Our only test on a doped crystal whose bands overlap by over 0.1 eV in r²SCAN was Cu₃SbSe₄, which is really a semiconductor, and there it missed measured coefficients by up to 370 μV/K. Our checks add no k-points between the lines that a note describes, so a value can occasionally be off by several times what they show, above all where many bands cross near an edge, as in a supercell."}, "notes": ["Each mass is that of one parabolic band with as many electrons and the same conductivity or Seebeck coefficient. Those are of the electrons alone, and count the undoped crystal's own among them.", "The values without an axis are for grains of all orientations side by side.", "While one sign of carrier conducts, the coefficient depends on how the relaxation time changes with energy, and not on its length. The second set of values has scattering in proportion to the density of states, which in doped crystals missed measurements by more, nearly always falling short, and sometimes had the wrong sign. Among undoped semimetals it had the measured sign in CoSi, NbP, NbAs, TaAs and ScAs, but on r²SCAN's bands not in Fe₂VAl.", "Doping only moves the Fermi level in the static crystal's bands, which is crude at 10²¹ per cm³. Phonon drag and polarons are left out, and whether the crystal can be so doped or so heated isn't calculated."], "caution": "Some of these results are doubtful; see the notes after them.", "values": {"net_doping_per_cm3": [1e+18, 1e+19, 1e+20, 1e+21], "seebeck_coefficient_microvolt_per_K": {"300 K": [-5, -5, -5, -3], "600 K": [-7, -7, -7, -5], "900 K": [-4, -4, -4, -7]}, "seebeck_coefficient_with_scattering_by_density_of_states_microvolt_per_K": {"300 K": [-26, -26, -26, -13], "600 K": [-39, -38, -38, -22], "900 K": [-45, -44, -44, -26]}, "seebeck_coefficient_by_axis_microvolt_per_K": {"a": {"300 K": [-10, -10, -9, -4], "600 K": [-13, -13, -13, -8], "900 K": [-10, -10, -11, -11]}, "c": {"300 K": [28, 28, 27, 14], "600 K": [41, 41, 41, 30], "900 K": [48, 48, 48, 36]}}, "conductivity_over_relaxation_time_1e18_per_ohm_m_s": {"300 K": [75, 75, 76, 82], "600 K": [76, 76, 77, 82], "900 K": [78, 78, 78, 81]}, "conductivity_over_relaxation_time_by_axis_1e18_per_ohm_m_s": {"a": {"300 K": [100, 100, 100, 110], "600 K": [100, 100, 100, 110], "900 K": [100, 100, 100, 110]}, "c": {"300 K": [26, 26, 25, 17], "600 K": [26, 26, 25, 18], "900 K": [26, 26, 25, 19]}}, "undoped_seebeck_coefficient_microvolt_per_K": {"300 K": -5, "600 K": -7, "900 K": -4}, "undoped_seebeck_coefficient_with_scattering_by_density_of_states_microvolt_per_K": {"300 K": -26, "600 K": -39, "900 K": -45}, "undoped_seebeck_coefficient_by_axis_microvolt_per_K": {"a": {"300 K": -10, "600 K": -13, "900 K": -10}, "c": {"300 K": 28, "600 K": 41, "900 K": 48}}, "undoped_conductivity_over_relaxation_time_1e18_per_ohm_m_s": {"300 K": 75, "600 K": 76, "900 K": 78}, "undoped_conductivity_over_relaxation_time_by_axis_1e18_per_ohm_m_s": {"a": {"300 K": 100, "600 K": 100, "900 K": 100}, "c": {"300 K": 26, "600 K": 26, "900 K": 26}}, "undoped_carriers_of_each_sign_per_cm3": {"300 K": 9.7e+20, "600 K": 9.9e+20, "900 K": 1e+21}, "fermi_level_above_the_conduction_band_bottom_eV": {"300 K": [0.31, 0.31, 0.32, 0.45], "600 K": [0.32, 0.32, 0.33, 0.46], "900 K": [0.33, 0.33, 0.34, 0.46]}, "conductivity_mass_in_electron_masses": {"300 K": [0.87, 0.87, 0.87, 0.85], "600 K": [0.86, 0.86, 0.86, 0.86], "900 K": [0.85, 0.86, 0.86, 0.87]}, "seebeck_mass_in_electron_masses": {"300 K": [1.1, 1.1, 1.1, 0.75], "600 K": [1.0, 1.0, 1.0, 0.77], "900 K": [0.94, 0.94, 0.93, 0.78]}, "highest_power_factor_over_relaxation_time_1e10_W_per_m_K2_s": {"300 K": 0.21, "600 K": 0.39, "900 K": 0.42}, "doping_at_that_power_factor_per_cm3": {"300 K": 8e+19, "600 K": 3e+20, "900 K": 1e+21}, "seebeck_coefficient_at_that_power_factor_microvolt_per_K": {"300 K": -5, "600 K": -7, "900 K": -7}, "overlap_of_these_bands_eV": 1.01}, "structure": {"cell": {"a": 3.951, "c": 17.229}, "sites": [["Pt", "4c", 0, 0.5, 0], ["Pt", "4d", 0, 0.5, 0.25], ["Pt", "4e", 0, 0, 0.1135], ["Sb", "4e", 0, 0, 0.3641]], "relaxed_in": "r²SCAN", "starting_structure": "a calculated one from the Materials Project"}, "ground_state": {"method": "r²SCAN", "program": "dft", "energy_above_hull_meV_per_atom": 79, "magnetic_order": "none"}, "notes_on_the_results": {"notes": ["The bands are r²SCAN's, corrected by a fit to HSE06's own levels at 48 k-points. Near the edges the fit misses a point that is left out of it by about 7 meV, on average.", "The bands have an overlap of 1.01 eV, against an overlap of 0.75 eV in r²SCAN with spin–orbit coupling. A narrow gap or an overlap can change much with the method, and these results with it. HSE06 was made self-consistent on a thin k-mesh, which can widen a narrow gap by about 0.05 eV.", "Within 0.3 eV of their bottom, the conduction bands have minima at the zone-boundary point k = (0.5, 0.5, 0.5) (2 valleys). Here k is in the reciprocal axes of the conventional cell. Valleys with a barrier of under 15 meV between them count as one. Where two bands cross, the interpolation can make the crossing look like a valley.", "The sums count the calculated bands' states within 1.2 eV of the band edges, with BoltzTraP2's limit on the Fermi function's argument (fd._FD_XMAX) set to 60. For the second set, our script finds the mean squared velocity at each energy in bins of 0.005 meV, on up to eight randomly shifted k-meshes.", "BoltzTraP2 interpolated the bands from 1,567 k-points that symmetry leaves distinct, and misses further points in and around the overlap by about 1 meV. The crystal's lattice planes lie up to 8.6 Å apart, so each k-point near a band edge was put on a line of 16 across the zone, at right angles to those planes. As a check, the sums were repeated with lines of half as many, and with a Fourier series that is smoother from one line to the next, and on a coarser mesh of the interpolated bands, each time with other random shifts. That changes the given tables of Seebeck coefficients and conductivities by 1% or less, with a coefficient's size taken as at least 86 μV/K and at most 500.", "If the real crystal has a gap, even HSE06 may leave it too narrow or closed, since the structure was relaxed without one, which can move the bonds that set it.", "The undoped crystal's own electrons and holes change the coefficient by 10 μV/K or more up to 10²¹ per cm³ at 300 K, up to 10²¹ at 600 K and up to 10²¹ at 900 K, and the second set's often at heavier doping and lower temperature too. Those values hang on the overlap, and on giving electrons and holes the same relaxation time.", "The undoped values hang on the overlap, and the coefficient above all on the assumption that electrons and holes have the same relaxation time.", "The highest power factor is sought among the dopings of 10¹⁷ to 10²¹ per cm³ that give the coefficient the carriers' own sign, and leave the Fermi level within 0.5 eV of the overlap. At 900 K it is still rising at one of those limits. At 300, 600 and 900 K its coefficient is under 100 μV/K in size, so the carriers' own conduction of heat would leave a poor thermoelectric.", "The remaining notes are on the crystal's structure and ground state.", "Learned potentials relaxed some other structures of this formula and put them higher, and DFT didn't calculate them, so one may still be lower.", "Spin–orbit coupling takes the ground state's density of states at the Fermi level from 0.13 to 0.18 per eV per atom."]}, "run_times": {"this_property": ["r²SCAN+SOC single point with band energies, 21 runs (8 atoms, 512 k-points): from 14 s (bands at 6 k-points) to 68 s (bands at 108 k-points) on 16 vCPUs, summing to 14 min.", "Gaussian-process model of a hybrid's correction to the bands, 4 runs: 1 to 2 s each on 4 vCPUs (AMD EPYC), summing to 7 s.", "HSE06+SOC single point with band energies, 3 runs (8 atoms, 25 k-points, light settings): from 4.9 min (bands at 12 k-points) to 8.1 min (bands at 18 k-points) on 16 vCPUs (AMD EPYC), summing to 18 min.", "BoltzTraP2, band interpolation and Boltzmann transport, 4 runs (8 atoms, 12 bands): from 62 s (1,242 irreducible k-points) to 2.8 min (1,567 irreducible k-points) on 4 vCPUs, summing to 6.4 min.", "BoltzTraP2, band interpolation and search for valleys (8 atoms, 12 bands, 606 irreducible k-points): 34 s on 4 vCPUs (AMD EPYC).", "Together these used 9.0 vCPU-hours."]}}